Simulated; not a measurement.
{"material": "amorphous SiO₂/largely crystalline HfO₂ with an oxide layer of 75% Nb and 25% Al", "family": "dipole layers between amorphous silica and largely crystalline hafnia", "design": {"dopant": "Nb", "codopant": "Al", "share": 25}, "added_cations_1e14_per_cm2": {"Al": 1.81, "Nb": 5.44}, "method": "Learned potentials made this structure. NEP89 quenched the two films, and PET-MAD relaxed them, and then, with every mass set to 25 u, melted the middle of the stack at 5000 K, held it at 3200 K for 4.5 ps, cooled it to 1400 K in 9 ps and then to 100 K, and relaxed it. r²SCAN at 500 eV (PAW, Γ point, dipole correction) then relaxed it for up to 12 steps, towards 0.12 eV/Å. Atoms tagged 0 stayed where the potentials put them, and those tagged 2 moved as one body. The undoped stacks' and crystalline oxides' values were calculated beforehand in the DFT code, with the same PAW files. A threshold shift is the vacuum step of a blank, which is the same stack with a layer of HfO₂, less this stack's.", "check_against_measurements": "This method missed its check: for six elements, differences between mean shifts were 0.32 V off, where 0.25 was allowed and predicting no change gives 0.44. That supports a large change's direction, and not its size. The other quantities are unchecked. Measured with Al alone, in other stacks: +40 mV for each 10¹⁴/cm² (Suarez-Segovia et al., IEEE Electron Device Letters), and +0.12 V for 0.56 nm of its oxide (Zheng et al., IEEE Transactions on Electron Devices, 2022). No measured shift was compared for Nb.", "limits": "There is no silicon channel, gate metal or fixed charge, and the layer was put at the interface by hand. The potentials have no explicit long-range electrostatics. PET-MAD's energies favour large dipoles more than r²SCAN's do, so it probably exaggerates differences between layers. The slab's free faces can set its gap. The melt's height is fixed by an assumed volume for each oxide, which the added thickness mostly repeats.", "note": "This is one small glass. Its step scatters from glass to glass by 0.6 to 1.2 V, depending on the layer, so only the mean of many is a prediction. A state's shares are as the DFT code divides it among the atoms, and another division would give other shares.", "zero_of_the_shifts": "The blank only adds HfO₂ to HfO₂, which should shift nothing, yet its vacuum step lies 0.26 ± 0.05 V from that of the stack with no layer, for an unknown cause. So the zero of these shifts is unsure by about that much, and those from the blank were mostly more negative than the measured ones. This layer's mean shift is negative from the blank and positive from the stack with no layer, so the calculation doesn't show which way it moves a threshold.", "threshold_shift_of_all_cells_V": {"mean": -0.023, "standard_error": 0.067, "cells": 127, "mean_from_the_stack_with_no_layer": 0.238}, "r2SCAN": {"vacuum_step_hafnia_less_silica_eV": -0.222, "slab_gap_eV": 2.625, "highest_filled_state_shares": {"Si": 0.0, "O": 0.95, "Hf": 0.05, "Al": 0.0, "Nb": 0.0}, "lowest_empty_state_shares": {"Si": 0.0, "O": 0.31, "Hf": 0.05, "Al": 0.0, "Nb": 0.64}, "threshold_shift_V": -1.182, "largest_force_left_eV_per_angstrom": 0.068, "dopants": {"Al": {"effective_coordination_number": 4.39, "oxygen_bond_angstrom": 1.832, "share_of_its_oxygens_on_Si": 0.22, "share_of_its_oxygens_on_Hf": 0.67}, "Nb": {"effective_coordination_number": 4.39, "oxygen_bond_angstrom": 1.901, "share_of_its_oxygens_on_Si": 0.28, "share_of_its_oxygens_on_Hf": 0.56}}, "Si_O_Si_bridges": 43, "oxygens_on_one_Si": 10, "O_O_bonds": 0}, "structure_from_the_learned_potentials": {"cell_angstrom": [10.5, 10.5, 29.0], "elements": "Si O Si O O Si Si O Si O O O O Si O Si O O O O Si O Si O O Si Si Si O O O O Si O O Si O O O Si O O O Si O Si O O O O O O O Si Si O O O O O O O Si Si Si O Si O O Si O O O Hf O O O Hf Hf O Hf O O O O O O O O O O Hf O O O Hf O O O Hf O O O O O Hf O O O Hf O Hf O Hf Hf O Hf O O O O O Hf Hf O Hf Hf O O O Hf O Hf Hf O O Hf O O O Hf O Hf Hf O O O O O Al Nb O O O Nb O Nb Nb O O O O O Nb Nb O O Al O O", "tags": "00001100011011111111101000011110101011010100110101001100111000000000110012211121221212212221111111212211222122122122121112221111221221122122211111111111111111111111111111", "positions_angstrom": [[4.75, 7.036, 8.426], [2.42, 5.132, 5.68], [0.911, 1.338, 5.945], [9.968, 1.146, 5.176], [6.998, 1.725, 14.733], [7.372, 5.657, 9.089], [4.015, 5.354, 6.058], [6.361, 6.863, 8.636], [9.177, 10.267, 5.609], [10.243, 8.289, 9.559], [2.533, 7.951, 11.872], [8.077, 5.046, 7.779], [2.216, 4.012, 12.476], [3.423, 1.121, 10.334], [6.542, 4.572, 9.998], [9.756, 8.748, 11.038], [2.863, 4.569, 10.057], [9.458, 7.457, 12.021], [4.403, 0.882, 9.075], [4.32, 7.516, 9.928], [1.52, 4.634, 9.176], [4.184, 5.686, 7.667], [3.158, 8.481, 10.496], [8.884, 2.545, 7.891], [4.571, 6.675, 5.27], [6.017, 2.934, 6.033], [1.333, 4.062, 6.274], [7.377, 0.233, 10.973], [4.387, 1.286, 13.587], [8.6, 6.245, 15.367], [3.261, 10.118, 11.08], [9.097, 10.41, 7.249], [2.285, 4.3, 14.067], [2.568, 8.235, 5.289], [2.227, 8.648, 9.181], [8.727, 3.839, 6.918], [8.341, 9.488, 10.734], [6.988, 1.031, 9.599], [7.56, 3.459, 5.828], [8.658, 6.102, 11.68], [10.188, 4.301, 6.28], [6.988, 3.475, 12.433], [1.618, 2.688, 5.439], [0.97, 7.788, 8.642], [1.143, 6.183, 8.891], [0.419, 2.16, 10.406], [4.386, 8.223, 7.366], [1.89, 2.964, 14.881], [6.209, 0.022, 7.285], [9.867, 1.096, 9.726], [0.701, 8.116, 7.107], [10.209, 9.089, 5.089], [0.368, 3.704, 9.871], [3.452, 3.926, 11.405], [6.171, 10.5, 5.655], [0.667, 1.459, 7.545], [8.603, 6.1, 10.047], [3.985, 2.388, 11.182], [6.005, 10.254, 11.721], [5.818, 1.536, 5.194], [7.659, 10.104, 5.079], [1.819, 3.884, 7.795], [4.148, 8.184, 5.743], [5.887, 1.155, 8.395], [1.2, 8.951, 5.803], [4.926, 4.071, 5.64], [9.696, 1.158, 8.135], [5.078, 9.391, 5.154], [1.659, 5.636, 14.819], [6.31, 4.7, 11.624], [1.77, 10.483, 5.815], [5.759, 2.565, 7.604], [1.158, 0.888, 16.074], [4.343, 2.636, 23.497], [0.343, 9.64, 21.908], [4.559, 2.292, 16.169], [1.402, 6.048, 18.055], [3.075, 1.259, 15.121], [7.009, 7.886, 22.394], [7.078, 6.057, 12.136], [4.346, 6.134, 23.496], [3.2, 0.886, 23.918], [9.422, 1.197, 19.639], [5.642, 7.884, 23.866], [9.598, 4.397, 19.808], [0.345, 6.138, 21.908], [5.594, 9.638, 21.91], [7.127, 8.168, 16.822], [0.39, 4.386, 23.863], [8.119, 2.636, 22.105], [8.121, 6.136, 22.103], [0.167, 2.702, 19.844], [6.82, 7.746, 20.202], [2.728, 7.631, 16.344], [6.843, 0.959, 20.107], [5.8, 2.624, 19.831], [1.63, 4.4, 20.259], [6.963, 2.719, 18.17], [8.45, 4.386, 23.916], [0.086, 6.103, 19.758], [5.591, 2.637, 21.91], [3.201, 7.887, 23.918], [3.853, 4.723, 14.288], [10.237, 4.297, 16.271], [0.34, 2.635, 21.905], [9.595, 2.635, 23.493], [3.199, 4.387, 23.921], [10.396, 2.232, 11.924], [5.641, 4.385, 23.866], [9.598, 9.635, 23.496], [3.751, 5.985, 19.347], [9.594, 6.135, 23.493], [0.393, 0.887, 23.865], [2.689, 4.242, 18.567], [1.758, 4.386, 22.392], [2.871, 9.637, 22.106], [1.542, 9.372, 16.07], [5.594, 6.136, 21.909], [1.299, 9.223, 18.11], [9.644, 7.923, 20.061], [5.368, 6.911, 15.362], [8.452, 0.888, 23.92], [4.345, 9.636, 23.495], [7.008, 0.886, 22.395], [6.524, 4.429, 20.296], [0.081, 9.854, 19.744], [5.665, 6.165, 19.799], [5.899, 9.673, 14.644], [2.868, 2.637, 22.107], [2.872, 6.135, 22.106], [5.474, 9.392, 16.724], [5.641, 0.888, 23.867], [1.758, 0.885, 22.391], [10.488, 6.289, 16.242], [9.434, 6.586, 17.94], [8.12, 9.636, 22.112], [1.76, 7.886, 22.392], [1.359, 0.882, 20.272], [8.451, 7.883, 23.92], [0.392, 7.887, 23.864], [7.007, 4.386, 22.392], [6.5, 0.466, 17.299], [2.749, 7.681, 18.577], [8.118, 7.929, 18.674], [6.781, 6.03, 18.098], [9.041, 1.741, 17.089], [9.313, 4.743, 12.342], [1.708, 7.797, 20.256], [1.159, 2.935, 18.004], [1.876, 9.465, 12.498], [6.358, 2.475, 16.368], [4.724, 4.79, 11.852], [4.6, 8.392, 18.265], [2.182, 10.082, 14.074], [6.996, 6.203, 16.21], [3.781, 5.013, 16.958], [3.662, 6.111, 15.57], [10.47, 2.481, 16.276], [6.599, 4.321, 15.914], [3.601, 10.207, 16.294], [8.781, 9.761, 18.474], [4.034, 2.935, 19.08], [0.319, 9.675, 11.806], [6.064, 0.55, 13.497], [8.855, 2.905, 12.807], [7.92, 1.128, 12.26], [1.88, 1.542, 10.121], [7.944, 0.896, 18.56], [0.164, 8.143, 15.536], [9.519, 2.581, 14.448]]}, "structure_after_r2SCAN": {"cell_angstrom": [10.5, 10.5, 29.0], "elements": "Si O Si O O Si Si O Si O O O O Si O Si O O O O Si O Si O O Si Si Si O O O O Si O O Si O O O Si O O O Si O Si O O O O O O O Si Si O O O O O O O Si Si Si O Si O O Si O O O Hf O O O Hf Hf O Hf O O O O O O O O O O Hf O O O Hf O O O Hf O O O O O Hf O O O Hf O Hf O Hf Hf O Hf O O O O O Hf Hf O Hf Hf O O O Hf O Hf Hf O O Hf O O O Hf O Hf Hf O O O O O Al Nb O O O Nb O Nb Nb O O O O O Nb Nb O O Al O O", "tags": "00001100011011111111101000011110101011010100110101001100111000000000110012211121221212212221111111212211222122122122121112221111221221122122211111111111111111111111111111", "positions_angstrom": [[4.75, 7.036, 8.426], [2.42, 5.132, 5.68], [0.911, 1.338, 5.945], [9.968, 1.146, 5.176], [7.021, 1.829, 14.736], [7.384, 5.666, 9.092], [4.015, 5.354, 6.058], [6.361, 6.863, 8.636], [9.177, 10.267, 5.609], [10.25, 8.302, 9.559], [2.53, 7.986, 11.878], [8.077, 5.046, 7.779], [2.253, 4.054, 12.478], [3.428, 1.138, 10.322], [6.569, 4.577, 10.001], [9.764, 8.777, 11.036], [2.871, 4.579, 10.048], [9.467, 7.486, 12.013], [4.399, 0.887, 9.058], [4.31, 7.526, 9.922], [1.524, 4.64, 9.176], [4.184, 5.686, 7.667], [3.154, 8.5, 10.496], [8.884, 2.545, 7.891], [4.571, 6.675, 5.27], [6.017, 2.934, 6.033], [1.333, 4.062, 6.274], [7.384, 0.262, 10.986], [4.413, 1.362, 13.584], [8.638, 6.355, 15.371], [3.272, 10.136, 11.054], [9.097, 10.41, 7.249], [2.328, 4.388, 14.065], [2.568, 8.235, 5.289], [2.227, 8.65, 9.175], [8.727, 3.839, 6.918], [8.348, 9.515, 10.734], [6.988, 1.037, 9.593], [7.56, 3.459, 5.828], [8.675, 6.128, 11.673], [10.188, 4.301, 6.28], [7.002, 3.504, 12.451], [1.618, 2.688, 5.439], [0.97, 7.788, 8.642], [1.144, 6.185, 8.881], [0.423, 2.174, 10.41], [4.386, 8.223, 7.366], [1.927, 3.064, 14.899], [6.209, 0.022, 7.285], [9.873, 1.112, 9.725], [0.701, 8.116, 7.107], [10.209, 9.089, 5.089], [0.366, 3.715, 9.863], [3.473, 3.948, 11.398], [6.171, 10.5, 5.655], [0.667, 1.459, 7.545], [8.617, 6.118, 10.038], [3.991, 2.408, 11.162], [6.016, 10.302, 11.741], [5.818, 1.536, 5.194], [7.659, 10.104, 5.079], [1.819, 3.884, 7.795], [4.148, 8.184, 5.743], [5.887, 1.155, 8.395], [1.2, 8.951, 5.803], [4.926, 4.071, 5.64], [9.696, 1.158, 8.135], [5.078, 9.391, 5.154], [1.706, 5.741, 14.78], [6.334, 4.72, 11.628], [1.77, 10.483, 5.815], [5.759, 2.565, 7.604], [1.193, 0.98, 16.067], [4.376, 2.775, 23.51], [0.375, 9.779, 21.922], [4.582, 2.386, 16.18], [1.437, 6.17, 18.063], [3.114, 1.347, 15.126], [7.041, 8.025, 22.407], [7.094, 6.088, 12.116], [4.378, 6.274, 23.509], [3.232, 1.026, 23.932], [9.459, 1.324, 19.669], [5.674, 8.024, 23.879], [9.65, 4.522, 19.802], [0.377, 6.277, 21.921], [5.626, 9.778, 21.923], [7.156, 8.284, 16.836], [0.422, 4.525, 23.876], [8.151, 2.775, 22.118], [8.154, 6.275, 22.116], [0.21, 2.82, 19.862], [6.863, 7.874, 20.216], [2.775, 7.726, 16.338], [6.882, 1.101, 20.12], [5.84, 2.762, 19.853], [1.674, 4.529, 20.264], [6.996, 2.829, 18.169], [8.482, 4.525, 23.929], [0.13, 6.222, 19.777], [5.623, 2.776, 21.923], [3.234, 8.026, 23.931], [3.895, 4.789, 14.287], [10.284, 4.412, 16.256], [0.372, 2.774, 21.919], [9.627, 2.774, 23.506], [3.231, 4.526, 23.934], [10.42, 2.262, 11.931], [5.673, 4.524, 23.879], [9.63, 9.774, 23.51], [3.791, 6.105, 19.344], [9.626, 6.274, 23.507], [0.425, 1.026, 23.878], [2.739, 4.375, 18.58], [1.79, 4.525, 22.406], [2.904, 9.776, 22.119], [1.575, 9.465, 16.08], [5.626, 6.275, 21.922], [1.323, 9.336, 18.106], [9.683, 8.045, 20.076], [5.426, 6.98, 15.352], [8.484, 1.027, 23.934], [4.378, 9.776, 23.508], [7.04, 1.025, 22.408], [6.561, 4.566, 20.3], [0.12, 9.984, 19.764], [5.702, 6.3, 19.821], [5.929, 9.769, 14.669], [2.901, 2.776, 22.121], [2.904, 6.274, 22.119], [5.517, 9.514, 16.759], [5.674, 1.027, 23.881], [1.79, 1.025, 22.404], [10.534, 6.397, 16.262], [9.475, 6.71, 17.942], [8.152, 9.776, 22.126], [1.792, 8.025, 22.405], [1.397, 1.006, 20.27], [8.483, 8.023, 23.933], [0.424, 8.027, 23.878], [7.04, 4.525, 22.405], [6.546, 0.579, 17.316], [2.788, 7.795, 18.583], [8.168, 8.055, 18.705], [6.825, 6.168, 18.126], [9.12, 1.871, 17.127], [9.336, 4.777, 12.329], [1.761, 7.933, 20.262], [1.203, 3.053, 18.005], [1.879, 9.5, 12.513], [6.382, 2.596, 16.372], [4.747, 4.815, 11.833], [4.641, 8.508, 18.29], [2.211, 10.16, 14.06], [7.047, 6.326, 16.236], [3.791, 5.14, 16.946], [3.704, 6.216, 15.54], [10.548, 2.598, 16.31], [6.617, 4.44, 15.959], [3.634, 10.299, 16.291], [8.81, 9.891, 18.493], [4.082, 3.076, 19.087], [0.335, 9.705, 11.789], [6.093, 0.631, 13.516], [8.883, 2.943, 12.825], [7.953, 1.174, 12.24], [1.883, 1.559, 10.112], [7.977, 1.029, 18.587], [0.213, 8.235, 15.52], [9.55, 2.678, 14.464]]}, "run_times": ["melt and quench of 2 cells with the learned potential PET-MAD, 64 runs (170 atoms): 2,141 to 6,332 s each on 4 vCPUs (AMD EPYC, Intel Xeon).", "r²SCAN relaxation, 128 runs (170 atoms): 119 to 1,205 s each on 16 vCPUs (AMD EPYC, Intel Xeon).", "HSE06 single point, 4 runs (170 atoms): 407 to 812 s each on 16 vCPUs (AMD EPYC)."]}